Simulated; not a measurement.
{"material": "Cd₀.₈₇₅Mg₀.₁₂₅S₀.₈₇₅Te₀.₁₂₅/In₀.₁₈₇₅Al₀.₈₁₂₅P₀.₅Sb₀.₅ on InP(110)", "family": "junctions between semiconductors of different families", "design": {"substrate": "InP", "face": "110", "first": "Cd0.875Mg0.125S0.875Te0.125", "second": "In0.1875Al0.8125P0.5Sb0.5"}, "junction": "Cd₀.₈₇₅Mg₀.₁₂₅S₀.₈₇₅Te₀.₁₂₅/In₀.₁₈₇₅Al₀.₈₁₂₅P₀.₅Sb₀.₅ on InP(110)", "substrate": "InP", "face": "110", "method": "VASP 6.6.1, with our DFT code for an unfolding. Each layer is strained to the substrate's lattice and relaxed in r²SCAN+rVV10. Its band edges are HSE06's, plus the shift that spin–orbit coupling gives the valence edge in r²SCAN. A superlattice of the two, relaxed in r²SCAN, lines them up. An alloy's conduction edge is the centre of its lowest unfolded valley. In the second layer, high levels have a lower weight in that centre, which falls to nothing between 1.2 and 1.6 eV above the mean energy of the lower half of the valley's weight. In both layers, the small cell gives only each valley's mean over its equivalent points, which is split as the same strain splits it in the parent crystals, by their HSE06 runs. A parent with no gap, or with no run under this sign of strain, takes a similar crystal's splitting. An alloy's valence edge comes from the centre of its cell's three top levels, split again by the standard three-band formula, with its parents' calculated splitting under this strain and the cell's own strength of spin–orbit coupling. In both layers, our DFT code unfolded the small cell's top levels in HSE06, to see which belong to Γ. In both layers, the highest three do.", "check_against_measurements": {"summary": "Against 14 measured junctions between families, the barrier for holes missed by 0.38 eV on average and by up to 0.75. Ten have germanium or its tin alloy as one side, six of them from one laboratory, and all ten steps came out too large in size. Only two join a III–V to a II–VI, and both came out about 0.2 eV too small. The other two, with silicon and copper chloride, came out 0.6 eV too small, and silicon-rich layers were left out of these rules after that was seen. Ten were measured on (001), where the offset depends on the interface's make-up, and all were calculated on (110). Barriers for electrons missed by 0.34 on average, their changes were no better than predicting none, and the gaps weren't scored.", "properties": {"barrier for holes": {"bar": "missed, with values 0.38 eV off on average against a bar of 0.34, though its error in a change is 0.17 where predicting no change has 0.49", "least_change_taken_as_resolved": "0.65 eV"}}, "failed": {"barrier for electrons": "an error in a change of 0.34 eV, against a bar of 0.17 and 0.33 for predicting no change"}}, "limits": "The atoms are at rest and the interfaces abrupt. Each layer is taken as coherent and uniform, whether or not it could be grown so. This method's gaps are mostly too small, by up to about 0.3 eV in cubic III–V compounds, 0.5 in cubic II–VI ones and 0.9 in ZnO, so it can close a narrow gap that is really open. Real interfaces between families mix and dope each other, which is left out. Against the centre of the top levels in cells of 256 atoms, in r²SCAN without spin–orbit coupling, an alloy's valence edge was mostly within 0.04 eV, but up to 0.12 too low in alloys of very unlike anions, whose highest, partly localised level lay up to 0.18 above it. The small cell also mixes the valleys, so the conduction edge can lie 0.3 eV or more above the cell's lowest level, and is then uncertain by about 0.1. The check against measurements was made without the lower weight of high levels or the parents' splitting of the valleys, so it doesn't test those steps.", "definition": "A barrier is the step in energy that a carrier meets in passing from the first layer into the second, as the mean of the superlattice's two interfaces. For electrons it is the second layer's conduction edge less the first's, and for holes the first layer's valence edge less the second's.", "barriers_eV": {"HSE06": {"electrons": 0.804, "holes": -1.011}, "HSE06 with spin–orbit coupling": {"electrons": 0.804, "holes": -1.022}}, "alignment_as_calculated": "of type II, with electrons in the first layer and holes in the second, whose edges lie 0.80 eV apart", "first_layer": {"material": "Cd0.875Mg0.125S0.875Te0.125", "cell": "one special quasirandom structure of 32 atoms", "unstrained_a_by_Vegards_law_A": 5.921, "mean_strain_in_plane_percent": -0.61, "strain_along_growth_axis_percent": 0.56, "mean_tensile_stress_in_plane_GPa": -0.4, "mean_bond_lengths_A": {"Cd–S": 2.546, "Cd–Te": 2.758, "Mg–S": 2.451, "Mg–Te": 2.738}, "band_gap_eV": {"HSE06": 1.943, "HSE06 with spin–orbit coupling": 1.824}, "HSE06_valleys_above_conduction_edge_eV": {"Γ": [0.0], "L": [1.83, 1.83, 1.75, 1.75], "X": [2.07, 2.07, 2.04], "Δ": [2.19, 2.19, 2.16]}, "splitting_of_top_two_valence_bands_from_its_parents_under_this_strain_eV": 0.033, "small_cells_own_highest_level_above_the_valence_edge_eV": 0.088, "structure_before_relaxing": {"cell_A": [[8.323, 0.0, 0.0], [0.0, 11.77, 0.0], [0.0, 0.0, 8.404]], "symbols": ["Cd", "S", "Cd", "S", "Mg", "Te", "Cd", "S", "Cd", "S", "Cd", "S", "Cd", "S", "Cd", "S", "Cd", "S", "Cd", "S", "Cd", "S", "Cd", "Te", "Cd", "S", "Mg", "S", "Cd", "S", "Cd", "S"], "positions_A": [[0.0, 0.0, 1.051], [0.0, 1.471, 3.152], [2.081, 2.942, 3.152], [2.081, 4.414, 1.051], [0.0, 0.0, 5.253], [0.0, 1.471, 7.354], [2.081, 2.942, 7.354], [2.081, 4.414, 5.253], [0.0, 5.885, 1.051], [0.0, 7.356, 3.152], [2.081, 8.828, 3.152], [2.081, 10.299, 1.051], [0.0, 5.885, 5.253], [0.0, 7.356, 7.354], [2.081, 8.828, 7.354], [2.081, 10.299, 5.253], [4.161, 0.0, 1.051], [4.161, 1.471, 3.152], [6.242, 2.942, 3.152], [6.242, 4.414, 1.051], [4.161, 0.0, 5.253], [4.161, 1.471, 7.354], [6.242, 2.942, 7.354], [6.242, 4.414, 5.253], [4.161, 5.885, 1.051], [4.161, 7.356, 3.152], [6.242, 8.828, 3.152], [6.242, 10.299, 1.051], [4.161, 5.885, 5.253], [4.161, 7.356, 7.354], [6.242, 8.828, 7.354], [6.242, 10.299, 5.253]]}, "structure_after_relaxing": {"cell_A": [[8.323, 0.0, 0.0], [0.0, 11.77, 0.0], [0.0, 0.0, 8.421]], "symbols": ["Cd", "S", "Cd", "S", "Mg", "Te", "Cd", "S", "Cd", "S", "Cd", "S", "Cd", "S", "Cd", "S", "Cd", "S", "Cd", "S", "Cd", "S", "Cd", "Te", "Cd", "S", "Mg", "S", "Cd", "S", "Cd", "S"], "positions_A": [[-0.008, -0.174, 1.2], [0.041, 1.374, 3.2], [2.078, 2.94, 3.161], [2.1, 4.459, 1.096], [-0.006, -0.19, 5.071], [0.033, 1.355, 7.332], [2.201, 3.085, 7.37], [2.1, 4.463, 5.225], [0.002, 5.915, 1.068], [-0.04, 7.448, 3.124], [2.093, 8.828, 3.155], [2.112, 10.242, 1.075], [0.131, 6.058, 5.254], [0.017, 7.404, 7.405], [2.069, 8.894, 7.367], [2.067, 10.291, 5.234], [4.16, -0.052, 1.059], [4.126, 1.41, 3.136], [6.254, 2.785, 3.028], [6.225, 4.459, 1.11], [4.182, -0.023, 5.251], [4.114, 1.388, 7.386], [6.105, 2.928, 7.537], [6.22, 4.442, 5.241], [4.162, 5.954, 1.082], [4.21, 7.463, 3.127], [6.237, 8.822, 3.155], [6.204, 10.188, 1.122], [4.026, 6.101, 5.243], [4.141, 7.424, 7.402], [6.25, 8.864, 7.346], [6.264, 10.237, 5.172]]}}, "second_layer": {"material": "In0.1875Al0.8125P0.5Sb0.5", "cell": "one special quasirandom structure of 32 atoms", "unstrained_a_by_Vegards_law_A": 5.888, "mean_strain_in_plane_percent": -0.05, "strain_along_growth_axis_percent": -0.18, "mean_tensile_stress_in_plane_GPa": 0.5, "mean_bond_lengths_A": {"Al–P": 2.414, "Al–Sb": 2.644, "In–P": 2.558, "In–Sb": 2.773}, "band_gap_eV": {"HSE06": 1.736, "HSE06 with spin–orbit coupling": 1.606}, "HSE06_valleys_above_conduction_edge_eV": {"X": [0.0, 0.0, 0.0], "Δ": [0.07, 0.07, 0.07], "L": [0.44, 0.44, 0.43, 0.43], "Γ": [0.45]}, "splitting_of_top_two_valence_bands_from_its_parents_under_this_strain_eV": 0.004, "small_cells_own_highest_level_above_the_valence_edge_eV": 0.138, "structure_before_relaxing": {"cell_A": [[8.323, 0.0, 0.0], [0.0, 11.77, 0.0], [0.0, 0.0, 8.329]], "symbols": ["In", "P", "Al", "Sb", "Al", "P", "Al", "Sb", "In", "P", "In", "Sb", "Al", "Sb", "Al", "P", "Al", "P", "Al", "Sb", "Al", "Sb", "Al", "P", "Al", "Sb", "Al", "P", "Al", "Sb", "Al", "P"], "positions_A": [[0.0, 0.0, 1.041], [0.0, 1.471, 3.124], [2.081, 2.942, 3.124], [2.081, 4.414, 1.041], [0.0, 0.0, 5.206], [0.0, 1.471, 7.288], [2.081, 2.942, 7.288], [2.081, 4.414, 5.206], [0.0, 5.885, 1.041], [0.0, 7.356, 3.124], [2.081, 8.828, 3.124], [2.081, 10.299, 1.041], [0.0, 5.885, 5.206], [0.0, 7.356, 7.288], [2.081, 8.828, 7.288], [2.081, 10.299, 5.206], [4.161, 0.0, 1.041], [4.161, 1.471, 3.124], [6.242, 2.942, 3.124], [6.242, 4.414, 1.041], [4.161, 0.0, 5.206], [4.161, 1.471, 7.288], [6.242, 2.942, 7.288], [6.242, 4.414, 5.206], [4.161, 5.885, 1.041], [4.161, 7.356, 3.124], [6.242, 8.828, 3.124], [6.242, 10.299, 1.041], [4.161, 5.885, 5.206], [4.161, 7.356, 7.288], [6.242, 8.828, 7.288], [6.242, 10.299, 5.206]]}, "structure_after_relaxing": {"cell_A": [[8.323, 0.0, 0.0], [0.0, 11.77, 0.0], [0.0, 0.0, 8.312]], "symbols": ["In", "P", "Al", "Sb", "Al", "P", "Al", "Sb", "In", "P", "In", "Sb", "Al", "Sb", "Al", "P", "Al", "P", "Al", "Sb", "Al", "Sb", "Al", "P", "Al", "Sb", "Al", "P", "Al", "Sb", "Al", "P"], "positions_A": [[-0.137, 0.156, 1.038], [-0.032, 1.462, 3.266], [2.106, 2.629, 3.177], [2.083, 4.239, 1.086], [-0.028, 0.019, 5.185], [-0.066, 1.458, 7.115], [1.913, 2.775, 7.223], [2.041, 4.382, 5.147], [-0.027, 6.04, 1.183], [-0.186, 7.451, 3.279], [1.949, 8.811, 3.302], [2.15, 10.362, 1.004], [-0.19, 5.878, 5.055], [-0.047, 7.52, 7.145], [2.109, 9.014, 7.047], [2.054, 10.505, 5.211], [4.352, 0.026, 1.22], [4.227, 1.382, 3.2], [6.249, 2.777, 3.29], [6.222, 4.224, 1.052], [4.187, -0.104, 5.073], [4.211, 1.407, 7.245], [6.39, 2.922, 7.067], [6.3, 4.319, 5.138], [4.164, 5.838, 0.999], [4.285, 7.322, 3.157], [6.338, 8.997, 3.168], [6.204, 10.308, 1.107], [4.356, 5.689, 5.2], [4.212, 7.417, 7.195], [6.215, 9.151, 7.261], [6.268, 10.406, 5.16]]}}, "superlattice_before_relaxing": {"cell_A": [[8.323, 0.0, 0.0], [0.0, 11.77, 0.0], [0.0, 0.0, 33.466]], "symbols": ["Cd", "S", "Cd", "S", "Mg", "Te", "Cd", "S", "Cd", "S", "Cd", "S", "Cd", "S", "Cd", "S", "Cd", "S", "Cd", "S", "Cd", "S", "Cd", "Te", "Cd", "S", "Mg", "S", "Cd", "S", "Cd", "S", "Cd", "S", "Cd", "S", "Mg", "Te", "Cd", "S", "Cd", "S", "Cd", "S", "Cd", "S", "Cd", "S", "Cd", "S", "Cd", "S", "Cd", "S", "Cd", "Te", "Cd", "S", "Mg", "S", "Cd", "S", "Cd", "S", "In", "P", "Al", "Sb", "Al", "P", "Al", "Sb", "In", "P", "In", "Sb", "Al", "Sb", "Al", "P", "Al", "P", "Al", "Sb", "Al", "Sb", "Al", "P", "Al", "Sb", "Al", "P", "Al", "Sb", "Al", "P", "In", "P", "Al", "Sb", "Al", "P", "Al", "Sb", "In", "P", "In", "Sb", "Al", "Sb", "Al", "P", "Al", "P", "Al", "Sb", "Al", "Sb", "Al", "P", "Al", "Sb", "Al", "P", "Al", "Sb", "Al", "P"], "positions_A": [[8.314, 11.596, 1.2], [0.041, 1.374, 3.2], [2.078, 2.94, 3.161], [2.1, 4.459, 1.096], [8.317, 11.58, 5.071], [0.033, 1.355, 7.332], [2.201, 3.085, 7.37], [2.1, 4.463, 5.225], [0.002, 5.915, 1.068], [8.282, 7.448, 3.124], [2.093, 8.828, 3.155], [2.112, 10.242, 1.075], [0.131, 6.058, 5.254], [0.017, 7.404, 7.405], [2.069, 8.894, 7.367], [2.067, 10.291, 5.234], [4.16, 11.718, 1.059], [4.126, 1.41, 3.136], [6.254, 2.785, 3.028], [6.225, 4.459, 1.11], [4.182, 11.747, 5.251], [4.114, 1.388, 7.386], [6.105, 2.928, 7.537], [6.22, 4.442, 5.241], [4.162, 5.954, 1.082], [4.21, 7.463, 3.127], [6.237, 8.822, 3.155], [6.204, 10.188, 1.122], [4.026, 6.101, 5.243], [4.141, 7.424, 7.402], [6.25, 8.864, 7.346], [6.264, 10.237, 5.172], [8.314, 11.596, 9.621], [0.041, 1.374, 11.621], [2.078, 2.94, 11.582], [2.1, 4.459, 9.517], [8.317, 11.58, 13.492], [0.033, 1.355, 15.752], [2.201, 3.085, 15.791], [2.1, 4.463, 13.646], [0.002, 5.915, 9.489], [8.282, 7.448, 11.545], [2.093, 8.828, 11.576], [2.112, 10.242, 9.496], [0.131, 6.058, 13.675], [0.017, 7.404, 15.826], [2.069, 8.894, 15.787], [2.067, 10.291, 13.654], [4.16, 11.718, 9.48], [4.126, 1.41, 11.557], [6.254, 2.785, 11.449], [6.225, 4.459, 9.531], [4.182, 11.747, 13.672], [4.114, 1.388, 15.807], [6.105, 2.928, 15.958], [6.22, 4.442, 13.662], [4.162, 5.954, 9.502], [4.21, 7.463, 11.548], [6.237, 8.822, 11.576], [6.204, 10.188, 9.542], [4.026, 6.101, 13.664], [4.141, 7.424, 15.823], [6.25, 8.864, 15.767], [6.264, 10.237, 13.592], [8.185, 0.156, 17.88], [8.291, 1.462, 20.107], [2.106, 2.629, 20.018], [2.083, 4.239, 17.928], [8.295, 0.019, 22.027], [8.257, 1.458, 23.957], [1.913, 2.775, 24.065], [2.041, 4.382, 21.989], [8.296, 6.04, 18.025], [8.137, 7.451, 20.121], [1.949, 8.811, 20.144], [2.15, 10.362, 17.845], [8.132, 5.878, 21.897], [8.275, 7.52, 23.987], [2.109, 9.014, 23.888], [2.054, 10.505, 22.052], [4.352, 0.026, 18.062], [4.227, 1.382, 20.042], [6.249, 2.777, 20.131], [6.222, 4.224, 17.894], [4.187, 11.666, 21.914], [4.211, 1.407, 24.087], [6.39, 2.922, 23.909], [6.3, 4.319, 21.98], [4.164, 5.838, 17.841], [4.285, 7.322, 19.999], [6.338, 8.997, 20.01], [6.204, 10.308, 17.949], [4.356, 5.689, 22.042], [4.212, 7.417, 24.036], [6.215, 9.151, 24.103], [6.268, 10.406, 22.001], [8.185, 0.156, 26.192], [8.291, 1.462, 28.419], [2.106, 2.629, 28.331], [2.083, 4.239, 26.24], [8.295, 0.019, 30.339], [8.257, 1.458, 32.269], [1.913, 2.775, 32.377], [2.041, 4.382, 30.301], [8.296, 6.04, 26.337], [8.137, 7.451, 28.433], [1.949, 8.811, 28.456], [2.15, 10.362, 26.158], [8.132, 5.878, 30.209], [8.275, 7.52, 32.299], [2.109, 9.014, 32.201], [2.054, 10.505, 30.365], [4.352, 0.026, 26.374], [4.227, 1.382, 28.354], [6.249, 2.777, 28.443], [6.222, 4.224, 26.206], [4.187, 11.666, 30.226], [4.211, 1.407, 32.399], [6.39, 2.922, 32.221], [6.3, 4.319, 30.292], [4.164, 5.838, 26.153], [4.285, 7.322, 28.311], [6.338, 8.997, 28.322], [6.204, 10.308, 26.261], [4.356, 5.689, 30.354], [4.212, 7.417, 32.349], [6.215, 9.151, 32.415], [6.268, 10.406, 30.314]]}, "superlattice_after_relaxing": {"cell_A": [[8.323, 0.0, 0.0], [0.0, 11.77, 0.0], [0.0, 0.0, 33.466]], "symbols": ["Cd", "S", "Cd", "S", "Mg", "Te", "Cd", "S", "Cd", "S", "Cd", "S", "Cd", "S", "Cd", "S", "Cd", "S", "Cd", "S", "Cd", "S", "Cd", "Te", "Cd", "S", "Mg", "S", "Cd", "S", "Cd", "S", "Cd", "S", "Cd", "S", "Mg", "Te", "Cd", "S", "Cd", "S", "Cd", "S", "Cd", "S", "Cd", "S", "Cd", "S", "Cd", "S", "Cd", "S", "Cd", "Te", "Cd", "S", "Mg", "S", "Cd", "S", "Cd", "S", "In", "P", "Al", "Sb", "Al", "P", "Al", "Sb", "In", "P", "In", "Sb", "Al", "Sb", "Al", "P", "Al", "P", "Al", "Sb", "Al", "Sb", "Al", "P", "Al", "Sb", "Al", "P", "Al", "Sb", "Al", "P", "In", "P", "Al", "Sb", "Al", "P", "Al", "Sb", "In", "P", "In", "Sb", "Al", "Sb", "Al", "P", "Al", "P", "Al", "Sb", "Al", "Sb", "Al", "P", "Al", "Sb", "Al", "P", "Al", "Sb", "Al", "P"], "positions_A": [[8.3, 11.809, 0.785], [0.029, 1.165, 3.071], [2.057, 2.722, 3.177], [2.026, 4.204, 1.051], [8.301, 11.37, 4.944], [0.023, 1.164, 7.206], [2.188, 2.906, 7.3], [2.106, 4.32, 5.173], [0.007, 5.86, 1.015], [8.276, 7.309, 3.124], [2.078, 8.697, 2.967], [2.034, 10.219, 0.898], [0.114, 5.897, 5.241], [0.013, 7.24, 7.386], [2.066, 8.736, 7.266], [2.064, 10.105, 5.11], [4.174, 11.664, 0.99], [4.119, 1.222, 3.166], [6.247, 2.571, 2.863], [6.291, 4.23, 0.884], [4.183, 11.56, 5.269], [4.118, 1.218, 7.384], [6.111, 2.774, 7.386], [6.208, 4.276, 5.066], [4.146, 5.76, 0.975], [4.191, 7.304, 3.043], [6.23, 8.666, 3.011], [6.284, 10.163, 0.973], [4.038, 5.976, 5.19], [4.143, 7.262, 7.363], [6.25, 8.71, 7.293], [6.25, 10.037, 5.074], [8.308, 11.445, 9.533], [0.034, 1.185, 11.57], [2.07, 2.763, 11.51], [2.093, 4.281, 9.447], [8.304, 11.347, 13.42], [0.039, 1.197, 15.62], [2.236, 2.914, 15.666], [2.096, 4.325, 13.542], [-0.008, 5.743, 9.472], [8.27, 7.264, 11.537], [2.08, 8.643, 11.473], [2.109, 10.081, 9.408], [0.107, 5.907, 13.715], [-0.036, 7.391, 15.801], [2.071, 8.848, 15.788], [2.073, 10.098, 13.556], [4.166, 11.554, 9.498], [4.126, 1.231, 11.597], [6.255, 2.608, 11.36], [6.224, 4.265, 9.423], [4.193, 11.524, 13.705], [4.175, 1.127, 15.935], [6.118, 2.779, 15.886], [6.215, 4.269, 13.573], [4.164, 5.774, 9.461], [4.202, 7.28, 11.515], [6.226, 8.634, 11.559], [6.206, 10.011, 9.517], [4.042, 5.94, 13.66], [4.191, 7.313, 15.842], [6.244, 8.984, 16.004], [6.258, 10.021, 13.602], [8.225, 0.088, 18.194], [8.301, 1.663, 20.2], [2.126, 2.827, 20.036], [2.175, 4.44, 17.921], [8.306, 0.206, 22.115], [8.264, 1.626, 24.045], [1.915, 2.944, 24.135], [2.036, 4.536, 22.042], [8.308, 6.104, 18.009], [8.132, 7.587, 20.098], [1.964, 8.911, 20.318], [2.2, 10.395, 18.018], [8.127, 6.032, 21.904], [8.276, 7.679, 23.998], [2.111, 9.175, 23.982], [2.054, 10.674, 22.155], [4.318, 0.142, 18.052], [4.222, 1.541, 20.026], [6.23, 2.958, 20.228], [6.148, 4.418, 18.033], [4.185, 11.834, 21.931], [4.207, 1.569, 24.112], [6.391, 3.078, 24.014], [6.308, 4.465, 22.088], [4.175, 6.091, 17.788], [4.296, 7.459, 20.032], [6.319, 9.144, 20.144], [6.156, 10.418, 18.126], [4.361, 5.819, 22.07], [4.215, 7.575, 24.051], [6.217, 9.312, 24.166], [6.276, 10.585, 22.091], [8.199, 0.302, 26.258], [8.293, 1.629, 28.464], [2.112, 2.785, 28.417], [2.092, 4.406, 26.319], [8.312, 0.223, 30.396], [8.288, 1.662, 32.32], [1.919, 3.002, 32.544], [2.036, 4.54, 30.4], [8.302, 6.203, 26.354], [8.136, 7.617, 28.449], [1.952, 8.97, 28.586], [2.154, 10.5, 26.264], [8.138, 6.03, 30.207], [8.309, 7.562, 32.333], [2.078, 9.14, 32.336], [2.05, 10.669, 30.509], [4.348, 0.183, 26.398], [4.229, 1.532, 28.375], [6.245, 2.938, 28.535], [6.217, 4.394, 26.299], [4.182, 11.844, 30.262], [4.184, 1.648, 32.37], [6.391, 3.098, 32.356], [6.299, 4.479, 30.397], [4.164, 6.012, 26.184], [4.29, 7.49, 28.346], [6.341, 9.171, 28.37], [6.204, 10.47, 26.311], [4.347, 5.853, 30.383], [4.182, 7.566, 32.37], [6.252, 9.165, 32.346], [6.283, 10.582, 30.364]]}, "run_times": ["HSE06 levels of the 32-atom cell in our DFT code, 2 runs (32 atoms): 30 to 33 s each on 16 vCPUs (Intel Xeon)."]}